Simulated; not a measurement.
{"formula": "NbBr5", "space_group": "P-1", "property": "orbital make-up of the electronic states", "method": {"name": "r²SCAN+rVV10, with Löwdin's projections of the states", "program": "our DFT code", "known_error": "In our tests on 61 crystals, our DFT code and VASP agreed within 0.05 eV on a centre and 1 point on a share nine times in ten, but another choice of orbitals often changes a share by 10 to 60% of itself, and typically moves a centre by 0.1 eV, or by 0.3 for an early metal's d and 0.7 for a metal's p."}, "notes": ["Our DFT code projects the states on free atoms' orbitals, made orthogonal by Löwdin's method, and our own script averages over energy, so counts and shares are approximate.", "A shell's centre is the mean energy of the middle 80% of its filled states, over all its element's atoms, and its marks are the means around their 10% and 90% points. Its count includes its share of the bonds, so a formally empty shell has one too.", "Energies are from the valence-band top, and states are counted down to −17 eV. A shell may have gaps between its marks, so its centre is a mean and needn't be a level. Weight in a distant band can pull a mark far out, and the centre too.", "The shares of the highest filled and the lowest empty state are means over any states that are degenerate with them. Those within 0.3 eV can differ, since a flatter band nearby can outweigh that state.", "The rest of the states lies in shells that aren't named, such as most elements' outer s, or in no orbital, as between the atoms. Most metals' empty p shells aren't projected on, so their neighbours' counts and shares take in part of that weight.", "These states are calculated without spin–orbit coupling, which would split Br 4p."], "caution": "The crystal's structure or ground state is in some doubt; see the notes after the results.", "structure": {"cell": {"a": 6.485, "b": 7.067, "c": 9.614, "alpha": 108.93, "beta": 90.89, "gamma": 116.15}, "sites": [["Nb", "2i", 0.1073, 0.2225, 0.2236], ["Br", "2i", 0.0763, 0.8139, 0.5621], ["Br", "2i", 0.1236, 0.6156, 0.8516], ["Br", "2i", 0.2479, 0.1873, 0.9547], ["Br", "2i", 0.3105, 0.0051, 0.2484], ["Br", "2i", 0.4559, 0.5861, 0.3348]], "relaxed_in": "r²SCAN+rVV10", "starting_structure": "a measured one from the Crystallography Open Database"}, "values": {"filled_shells": {"Nb 4d": {"electrons_per_atom": 3.6, "centre_eV": null, "lower_mark_eV": null, "upper_mark_eV": -1.6}, "Br 4p": {"electrons_per_atom": 5.2, "centre_eV": -1.81, "lower_mark_eV": -3.5, "upper_mark_eV": -0.3}}, "shares_within_0.3_eV_of_the_valence_band_top_percent": {"Br 4p": 98, "Nb 4d": 1, "the rest": 1}, "shares_within_0.3_eV_of_the_conduction_band_bottom_percent": {"Nb 4d": 68, "Br 4p": 29, "the rest": 3}, "shares_of_the_highest_filled_state_percent": {"Br 4p": 98, "Nb 4d": 1}, "shares_of_the_lowest_empty_state_percent": {"Nb 4d": 73, "Br 4p": 24, "the rest": 3}}, "ground_state": {"method": "r²SCAN+rVV10", "program": "our DFT code", "energy_above_hull_meV_per_atom": 0, "magnetic_order": "none"}, "notes_on_the_results": {"notes": ["Part of Nb 4d lies far down, among the s bands, which pull its lower mark down to −8.9 eV, and can pull its centre too, which comes out at −3.02 eV, so neither is given as a value.", "The remaining notes are on the crystal's structure and ground state.", "In our tests on crystals of molecules, so narrow a gap in r²SCAN+rVV10 was typically 25 to 40% narrower than HSE06's."]}, "run_times": {"this_property": ["Our DFT code, r²SCAN+rVV10 single point with density of states (12 atoms, 75 k-points, 700-point k-mesh for the density of states): 51 s on 16 vCPUs (AMD EPYC)."]}}